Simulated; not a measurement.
{"material": "amorphous SiO₂/largely crystalline HfO₂ with an oxide layer of 75% Ta and 25% P", "family": "dipole layers between amorphous silica and largely crystalline hafnia", "design": {"dopant": "Ta", "codopant": "P", "share": 25}, "added_cations_1e14_per_cm2": {"P": 1.81, "Ta": 5.44}, "method": "Learned potentials made this structure. NEP89 quenched the two films, and PET-MAD relaxed them, and then, with every mass set to 25 u, melted the middle of the stack at 5000 K, held it at 3200 K for 4.5 ps, cooled it to 1400 K in 9 ps and then to 100 K, and relaxed it. r²SCAN at 500 eV (PAW, Γ point, dipole correction) then relaxed it for up to 12 steps, towards 0.12 eV/Å. Atoms tagged 0 stayed where the potentials put them, and those tagged 2 moved as one body. The undoped stacks' and crystalline oxides' values were calculated beforehand in the DFT code, with the same PAW files. A threshold shift is the vacuum step of a blank, which is the same stack with a layer of HfO₂, less this stack's. In trials with P alone, no chain of bonds joined the silica to the hafnia in 3 of 16 cells. The shift of such a cell is that of two separate faces with the oxide between them, and not of a bonded gate stack.", "check_against_measurements": "This method missed its check: for six elements, differences between mean shifts were 0.32 V off, where 0.25 was allowed and predicting no change gives 0.44. That supports a large change's direction, and not its size. The other quantities are unchecked.", "limits": "There is no silicon channel, gate metal or fixed charge, and the layer was put at the interface by hand. The potentials have no explicit long-range electrostatics. PET-MAD's energies favour large dipoles more than r²SCAN's do, so it probably exaggerates differences between layers. The slab's free faces can set its gap. The melt's height is fixed by an assumed volume for each oxide, which the added thickness mostly repeats.", "note": "This is one small glass. Its step scatters from glass to glass by 0.6 to 1.2 V, depending on the layer, so only the mean of many is a prediction. A state's shares are as the DFT code divides it among the atoms, and another division would give other shares.", "zero_of_the_shifts": "The blank only adds HfO₂ to HfO₂, which should shift nothing, yet its vacuum step lies 0.26 ± 0.05 V from that of the stack with no layer, for an unknown cause. So the zero of these shifts is unsure by about that much, and those from the blank were mostly more negative than the measured ones. This layer's mean shift is negative from the blank and positive from the stack with no layer, so the calculation doesn't show which way it moves a threshold.", "threshold_shift_of_all_cells_V": {"mean": -0.209, "standard_error": 0.077, "cells": 125, "mean_from_the_stack_with_no_layer": 0.042}, "r2SCAN": {"vacuum_step_hafnia_less_silica_eV": -0.977, "slab_gap_eV": 3.621, "highest_filled_state_shares": {"O": 0.95, "Si": 0.0, "Hf": 0.05, "Ta": 0.01, "P": 0.0}, "lowest_empty_state_shares": {"O": 0.36, "Si": 0.03, "Hf": 0.01, "Ta": 0.6, "P": 0.0}, "threshold_shift_V": -0.799, "largest_force_left_eV_per_angstrom": 0.086, "dopants": {"P": {"effective_coordination_number": 3.95, "oxygen_bond_angstrom": 1.533, "share_of_its_oxygens_on_Si": 0.38, "share_of_its_oxygens_on_Hf": 0.25}, "Ta": {"effective_coordination_number": 4.74, "oxygen_bond_angstrom": 1.921, "share_of_its_oxygens_on_Si": 0.23, "share_of_its_oxygens_on_Hf": 0.46}}, "Si_O_Si_bridges": 43, "oxygens_on_one_Si": 10, "O_O_bonds": 0}, "structure_from_the_learned_potentials": {"cell_angstrom": [10.5, 10.5, 30.0], "elements": "O O Si O Si Si Si O O O O Si O O O O O O O Si O Si O Si O Si Si O O Si O Si O O O O O Si O O Si O Si Si O O Si O O O O Si Si O O O Si O Si O O O O O O O O Si O Si Si O O O O O Hf O O Hf Hf Hf O O Hf O O O O O Hf O O Hf Hf Hf Hf O O O O O Hf O Hf O O O Hf O O O O O O O Hf Hf Hf Hf Hf O Hf Hf O O O O O O Hf O O Hf O O O Hf O O Hf O O O Ta O O O O Ta O O O O P O Ta Ta P O O O O O O Ta O O O Ta O O", "tags": "1010111001001001011010101001001001000011101110100000010011100111011000101121211111112112222112121211112112212112222211111121211111112111122111111111111111111111111111111111", "positions_angstrom": [[3.616, 1.404, 9.912], [4.858, 1.587, 7.502], [6.326, 6.135, 9.963], [4.294, 5.002, 6.58], [10.426, 4.439, 11.71], [2.724, 3.908, 12.198], [4.322, 8.308, 14.579], [9.667, 4.363, 5.984], [8.791, 8.791, 8.128], [7.628, 4.652, 13.579], [9.619, 6.216, 7.648], [8.195, 3.984, 6.605], [4.852, 6.508, 10.612], [8.882, 0.385, 5.033], [7.023, 5.058, 6.249], [9.745, 3.988, 10.321], [2.601, 3.229, 5.768], [4.104, 3.595, 11.425], [7.77, 2.303, 10.474], [2.325, 1.642, 5.869], [1.582, 10.261, 12.243], [7.65, 1.052, 5.879], [4.907, 1.085, 12.345], [9.894, 7.629, 8.384], [5.17, 9.046, 10.123], [5.708, 5.776, 6.837], [1.197, 8.036, 6.108], [6.139, 1.686, 16.465], [0.794, 8.129, 7.706], [0.125, 5.529, 6.554], [7.242, 7.472, 10.218], [8.999, 10.402, 8.133], [2.305, 1.253, 7.472], [3.329, 8.557, 13.308], [0.942, 1.291, 5.126], [7.701, 0.554, 7.431], [5.988, 5.991, 8.424], [3.509, 1.893, 8.379], [7.385, 10.204, 10.762], [9.428, 0.868, 12.1], [4.11, 7.822, 9.926], [0.524, 9.231, 5.256], [6.583, 8.836, 10.85], [4.01, 1.906, 11.417], [10.27, 3.274, 12.846], [8.339, 3.732, 8.202], [2.224, 8.755, 12.165], [3.242, 3.494, 8.388], [4.696, 9.592, 6.945], [5.389, 7.23, 6.175], [7.774, 2.646, 5.826], [4.857, 0.524, 6.244], [4.173, 8.086, 6.853], [7.17, 4.829, 10.393], [3.883, 7.493, 8.346], [3.593, 0.827, 5.26], [8.22, 3.722, 9.817], [3.451, 8.001, 15.902], [10.098, 7.341, 11.621], [1.544, 5.079, 7.214], [6.196, 0.616, 5.345], [9.764, 5.846, 12.116], [1.534, 4.699, 11.474], [10.115, 7.47, 10.005], [0.556, 6.672, 5.487], [9.437, 0.515, 9.548], [2.793, 8.315, 10.701], [10.387, 0.167, 5.613], [2.803, 8.039, 5.992], [2.924, 4.26, 6.983], [8.476, 0.879, 10.791], [10.269, 0.291, 7.223], [5.004, 2.768, 21.649], [8.468, 1.006, 22.161], [6.056, 4.514, 23.143], [7.386, 9.842, 16.645], [1.781, 6.26, 24.12], [4.993, 6.237, 21.711], [4.496, 3.147, 18.364], [1.718, 6.522, 20.359], [6.518, 6.546, 18.546], [1.99, 0.997, 16.485], [3.111, 2.598, 15.44], [8.438, 8.016, 22.18], [9.466, 1.011, 23.898], [5.72, 0.622, 18.998], [0.643, 1.117, 20.958], [6.054, 1.013, 23.151], [8.252, 2.761, 24.245], [3.11, 8.012, 24.082], [6.944, 6.266, 22.525], [6.614, 6.448, 16.561], [8.958, 8.309, 12.3], [1.781, 9.757, 24.124], [4.068, 8.014, 22.254], [6.944, 2.762, 22.526], [1.627, 2.55, 19.864], [8.25, 6.256, 24.24], [4.639, 6.158, 18.721], [7.927, 9.704, 14.049], [3.138, 0.77, 20.211], [6.998, 4.484, 18.723], [9.468, 4.512, 23.885], [1.496, 3.846, 18.084], [6.359, 2.5, 18.34], [3.106, 1.009, 24.071], [0.029, 2.753, 23.182], [7.516, 6.379, 20.454], [6.944, 9.763, 22.528], [8.445, 4.53, 22.105], [2.539, 6.218, 22.25], [8.249, 9.757, 24.251], [0.028, 6.259, 23.184], [0.028, 9.757, 23.193], [6.053, 8.013, 23.152], [0.741, 4.506, 24.958], [3.997, 4.473, 22.221], [4.011, 1.026, 22.219], [4.042, 9.906, 18.872], [8.67, 4.534, 19.969], [3.405, 4.762, 18.24], [7.979, 1.723, 14.574], [9.466, 8.012, 23.894], [9.2, 7.895, 20.324], [3.108, 4.513, 24.07], [2.525, 9.813, 22.282], [8.134, 1.089, 18.485], [2.547, 2.741, 22.195], [7.549, 9.751, 20.532], [3.655, 0.196, 17.143], [1.76, 8.129, 16.855], [10.174, 6.038, 20.262], [0.74, 1.012, 24.967], [9.182, 1.21, 20.261], [2.043, 9.185, 18.59], [1.821, 6.393, 18.319], [2.734, 4.528, 20.256], [1.78, 2.758, 24.118], [0.74, 8.006, 24.965], [9.92, 9.787, 19.725], [1.413, 9.816, 20.428], [3.164, 8.097, 20.425], [5.012, 9.766, 21.657], [1.314, 1.373, 18.278], [8.597, 3.477, 14.683], [5.155, 6.918, 14.292], [10.239, 3.955, 15.609], [9.414, 5.124, 18.045], [7.762, 7.16, 14.208], [0.642, 1.324, 12.823], [2.303, 2.276, 12.176], [10.112, 3.069, 19.929], [0.45, 6.756, 16.182], [5.646, 8.625, 18.605], [7.792, 8.39, 13.337], [4.997, 4.299, 14.993], [6.688, 0.346, 15.295], [7.23, 9.805, 18.613], [3.487, 4.023, 15.113], [0.77, 1.333, 14.584], [7.532, 2.689, 20.463], [2.856, 4.454, 13.725], [7.496, 4.112, 15.984], [2.907, 4.989, 16.16], [5.256, 9.652, 14.805], [6.489, 5.68, 14.902], [0.964, 7.76, 12.345], [8.141, 8.039, 18.553], [0.636, 8.087, 21.08], [0.392, 5.073, 17.03], [6.496, 8.451, 12.454], [1.132, 9.787, 16.087]]}, "structure_after_r2SCAN": {"cell_angstrom": [10.5, 10.5, 30.0], "elements": "O O Si O Si Si Si O O O O Si O O O O O O O Si O Si O Si O Si Si O O Si O Si O O O O O Si O O Si O Si Si O O Si O O O O Si Si O O O Si O Si O O O O O O O O Si O Si Si O O O O O Hf O O Hf Hf Hf O O Hf O O O O O Hf O O Hf Hf Hf Hf O O O O O Hf O Hf O O O Hf O O O O O O O Hf Hf Hf Hf Hf O Hf Hf O O O O O O Hf O O Hf O O O Hf O O Hf O O O Ta O O O O Ta O O O O P O Ta Ta P O O O O O O Ta O O O Ta O O", "tags": "1010111001001001011010101001001001000011101110100000010011100111011000101121211111112112222112121211112112212112222211111121211111112111122111111111111111111111111111111111", "positions_angstrom": [[3.597, 1.372, 9.896], [4.858, 1.587, 7.502], [6.302, 6.144, 9.961], [4.294, 5.002, 6.58], [10.417, 4.392, 11.652], [2.664, 3.827, 12.152], [4.193, 8.192, 14.519], [9.667, 4.363, 5.984], [8.791, 8.791, 8.128], [7.501, 4.566, 13.456], [9.619, 6.216, 7.648], [8.195, 3.984, 6.605], [4.82, 6.481, 10.605], [8.882, 0.385, 5.033], [7.023, 5.058, 6.249], [9.723, 3.949, 10.272], [2.601, 3.229, 5.768], [4.082, 3.503, 11.46], [7.706, 2.308, 10.447], [2.325, 1.642, 5.869], [1.484, 10.206, 12.144], [7.65, 1.052, 5.879], [4.819, 0.96, 12.348], [9.894, 7.629, 8.384], [5.067, 9.042, 10.148], [5.708, 5.776, 6.837], [1.197, 8.036, 6.108], [5.954, 1.58, 16.392], [0.794, 8.129, 7.706], [0.125, 5.529, 6.554], [7.179, 7.508, 10.179], [8.999, 10.402, 8.133], [2.305, 1.253, 7.472], [3.227, 8.531, 13.258], [0.942, 1.291, 5.126], [7.701, 0.554, 7.431], [5.988, 5.991, 8.424], [3.509, 1.893, 8.379], [7.292, 10.217, 10.72], [9.314, 0.839, 12.09], [4.052, 7.788, 9.933], [0.524, 9.231, 5.256], [6.498, 8.849, 10.835], [3.94, 1.815, 11.434], [10.266, 3.212, 12.759], [8.339, 3.732, 8.202], [2.126, 8.705, 12.121], [3.242, 3.494, 8.388], [4.696, 9.592, 6.945], [5.389, 7.23, 6.175], [7.774, 2.646, 5.826], [4.857, 0.524, 6.244], [4.173, 8.086, 6.853], [7.166, 4.849, 10.39], [3.883, 7.493, 8.346], [3.593, 0.827, 5.26], [8.187, 3.722, 9.809], [3.314, 7.861, 15.83], [10.03, 7.286, 11.614], [1.544, 5.079, 7.214], [6.196, 0.616, 5.345], [9.734, 5.777, 12.085], [1.518, 4.635, 11.377], [10.085, 7.444, 9.999], [0.556, 6.672, 5.487], [9.397, 0.516, 9.555], [2.696, 8.223, 10.668], [10.387, 0.167, 5.613], [2.803, 8.039, 5.992], [2.924, 4.26, 6.983], [8.393, 0.876, 10.769], [10.269, 0.291, 7.223], [4.685, 2.664, 21.531], [8.137, 0.898, 22.046], [5.725, 4.409, 23.026], [7.254, 9.756, 16.56], [1.451, 6.155, 24.003], [4.672, 6.133, 21.6], [4.237, 3.024, 18.3], [1.416, 6.426, 20.254], [6.279, 6.439, 18.402], [1.815, 0.892, 16.416], [2.989, 2.472, 15.361], [8.11, 7.891, 22.077], [9.136, 0.906, 23.781], [5.47, 0.493, 18.945], [0.347, 1.023, 20.852], [5.724, 0.908, 23.034], [7.922, 2.656, 24.128], [2.78, 7.907, 23.964], [6.613, 6.161, 22.408], [6.385, 6.347, 16.426], [8.869, 8.236, 12.264], [1.451, 9.652, 24.007], [3.746, 7.916, 22.148], [6.614, 2.658, 22.408], [1.345, 2.446, 19.76], [7.92, 6.151, 24.123], [4.412, 6.047, 18.623], [7.859, 9.62, 14.029], [2.847, 0.662, 20.114], [6.76, 4.367, 18.579], [9.138, 4.407, 23.768], [1.258, 3.727, 17.964], [6.102, 2.379, 18.286], [2.776, 0.905, 23.954], [-0.301, 2.649, 23.065], [7.218, 6.274, 20.333], [6.614, 9.659, 22.411], [8.118, 4.426, 21.989], [2.219, 6.128, 22.137], [7.919, 9.653, 24.134], [-0.302, 6.154, 23.067], [-0.302, 9.652, 23.076], [5.723, 7.908, 23.035], [0.411, 4.402, 24.841], [3.679, 4.371, 22.114], [3.688, 0.922, 22.11], [3.801, 9.763, 18.832], [8.4, 4.441, 19.855], [3.171, 4.651, 18.177], [7.804, 1.642, 14.497], [9.136, 7.907, 23.777], [8.897, 7.806, 20.23], [2.778, 4.408, 23.953], [2.208, 9.698, 22.166], [7.866, 0.996, 18.404], [2.227, 2.636, 22.079], [7.269, 9.59, 20.434], [3.448, 0.073, 17.1], [1.583, 8.018, 16.718], [9.883, 5.933, 20.173], [0.41, 0.907, 24.85], [8.898, 1.123, 20.166], [1.778, 9.069, 18.458], [1.556, 6.262, 18.21], [2.449, 4.432, 20.165], [1.45, 2.654, 24.001], [0.409, 7.901, 24.848], [9.618, 9.703, 19.615], [1.112, 9.724, 20.285], [2.878, 7.999, 20.298], [4.7, 9.662, 21.51], [1.064, 1.237, 18.194], [8.442, 3.39, 14.582], [4.997, 6.808, 14.14], [10.068, 3.859, 15.516], [9.167, 5.068, 17.93], [7.638, 7.069, 14.138], [0.552, 1.264, 12.762], [2.251, 2.191, 12.116], [9.826, 2.978, 19.807], [0.285, 6.648, 16.037], [5.406, 8.516, 18.447], [7.704, 8.321, 13.304], [4.866, 4.169, 14.865], [6.539, 0.257, 15.217], [6.983, 9.698, 18.502], [3.363, 3.899, 15.046], [0.626, 1.267, 14.52], [7.227, 2.592, 20.353], [2.694, 4.352, 13.683], [7.344, 4.049, 15.861], [2.809, 4.862, 16.101], [5.146, 9.505, 14.768], [6.33, 5.577, 14.765], [0.882, 7.707, 12.353], [7.891, 7.926, 18.439], [0.336, 7.998, 20.953], [0.167, 4.997, 16.951], [6.413, 8.43, 12.421], [1.016, 9.679, 15.918]]}, "run_times": ["melt and quench of 2 cells with the learned potential PET-MAD, 64 runs (172 atoms): 3,131 to 8,071 s each on 4 vCPUs (AMD EPYC).", "r²SCAN relaxation, 128 runs (172 atoms): 114 to 1,486 s each on 16 vCPUs (AMD EPYC, Intel Xeon).", "HSE06 single point, 4 runs (172 atoms): 612 to 1,026 s each on 16 vCPUs (AMD EPYC, Intel Xeon)."]}